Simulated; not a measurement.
{"formula": "YAl4", "space_group": "Imma", "property": "electric field gradients and quadrupole couplings", "method": {"name": "r²SCAN", "program": "dft", "known_error": "In our tests on 74 crystals, 83 quadrupole couplings of various elements lay typically 10% from the measured ones, and within 25% four times in five, though small ones can be far off."}, "notes": ["The gradients are for atoms at rest. Vzz is the tensor's principal value of largest size. A coupling is the size of eQVzz/h, for the isotope's tabulated quadrupole moment Q (Stone, IAEA, INDC(NDS)-0833, 2021). A site's number counts its element's sites in the structure's order."], "caution": "Some of these results are doubtful; see the notes after them.", "values": {"sites": {"Y": {"Vzz_1e21_V_per_m2": -1.54, "asymmetry": 0.12}, "Al1": {"Vzz_1e21_V_per_m2": 1.88, "asymmetry": 0.8, "Vzz_axis": "at 56° to its shortest bond (to Al)", "isotope": "27Al", "quadrupole_coupling_size_MHz": 6.66, "highest_NQR_line_MHz": 1.82}, "Al2": {"Vzz_1e21_V_per_m2": 0.89, "asymmetry": 0.5, "Vzz_axis": "along a", "isotope": "27Al", "quadrupole_coupling_size_MHz": 3.15, "highest_NQR_line_MHz": 0.906}, "Al3": {"Vzz_1e21_V_per_m2": 0.51, "asymmetry": 0.18, "Vzz_axis": "towards a neighbouring Al", "isotope": "27Al", "quadrupole_coupling_size_MHz": 1.82, "highest_NQR_line_MHz": 0.543}}}, "structure": {"cell": {"a": 4.415, "b": 6.25, "c": 13.659}, "sites": [["Y", "4e", 0, 0.25, 0.3875], ["Al", "4a", 0, 0, 0], ["Al", "4e", 0, 0.25, 0.6135], ["Al", "8h", 0, 0.0368, 0.8018]], "relaxed_in": "r²SCAN", "starting_structure": "a calculated one from the Alexandria database"}, "ground_state": {"method": "r²SCAN", "program": "dft", "energy_above_hull_meV_per_atom": 17, "magnetic_order": "none"}, "notes_on_the_results": {"notes": ["By Löwdin's projections, Al1's p orbital along the axis of Vzz holds 0.62 electrons, and the two across it 0.74 each on average; Al2's p orbital along the axis of Vzz holds 0.63 electrons, and the two across it 0.71 each on average; Al3's p orbital along the axis of Vzz holds 0.72 electrons, and the two across it 0.75 each on average. These counts move charge from anions to cations, so they compare only between sites with like neighbours, and to about 0.03 electron. In our tests an imbalance of under 0.2 electron followed the gradient poorly.", "At Y, a coarser mesh of k-points may change the gradient by up to a quarter, or by 0.04 × 10²¹ V/m² where it is small.", "Where the asymmetry is near 1, Vzz's sign and axis say little."]}, "run_times": {"this_property": ["r²SCAN single point with electric field gradients, 2 runs (10 atoms): 6 s (1,080 k-points) and 12 s (2,560 k-points) on 16 vCPUs (AMD EPYC).", "r²SCAN single point (10 atoms, 480 k-points): 18 s on 4 vCPUs (AMD EPYC).", "Together these used 6.0 vCPU-minutes."]}}